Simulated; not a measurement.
{"formula": "Sc2Co3Ga4", "space_group": "Fmmm", "property": "orbital make-up of the electronic states", "method": {"name": "r²SCAN, with Löwdin's projections of the states", "program": "our DFT code", "known_error": "In our tests on 61 crystals, our DFT code and VASP agreed within 0.05 eV on a centre and 1 point on a share nine times in ten, but another choice of orbitals often changes a share by 10 to 60% of itself, and typically moves a centre by 0.1 eV, or by 0.3 for an early metal's d and 0.7 for a metal's p."}, "notes": ["Our DFT code projects the states on free atoms' orbitals, made orthogonal by Löwdin's method, and our own script averages over energy, so counts and shares are approximate.", "A shell's centre is the mean energy of the middle 80% of its filled states, over all its element's atoms, and its marks are the means around their 10% and 90% points. Its count includes its share of the bonds, so a formally empty shell has one too.", "Energies are from the Fermi level, and states are counted down to −12 eV, or −17 for Sc 3d, Ga 4s and Ga 4p. A shell may have gaps between its marks, so its centre is a mean and needn't be a level. Weight in a distant band can pull a mark far out, and the centre too.", "Densities of states are of both spins, and are converged to about 5%, except beside narrow peaks and in dips. Those at the Fermi level are averaged over about 0.1 eV, so beside a steep edge they take in its tail.", "The rest of the states lies in shells that aren't named, such as most elements' outer s, or in no orbital, as between the atoms. Most metals' empty p shells aren't projected on, so their neighbours' counts and shares take in part of that weight.", "The d shell of Sc is wide enough to take in part of the neighbours' states, so its weight in the filled states and at the Fermi level can be too high.", "The remaining notes are on the crystal's structure and ground state.", "r²SCAN puts the magnetic metals Cr, Fe and Co too low in energy beside many of their compounds, so one that has been made can seem unstable, most of all where that element is among its competing phases.", "r²SCAN can give a metal moments that are too large, or that the real one lacks, and can choose the wrong order."], "structure": {"cell": {"a": 5.076, "b": 8.535, "c": 12.407}, "sites": [["Sc", "8i", 0, 0, 0.3789], ["Co", "4a", 0, 0, 0], ["Co", "8e", 0.25, 0.25, 0], ["Ga", "16m", 0, 0.1635, 0.1677]], "relaxed_in": "r²SCAN", "starting_structure": "a calculated one from the Alexandria database"}, "values": {"filled_shells": {"Sc 3d": {"electrons_per_atom": 1.9, "centre_eV": -2.15, "lower_mark_eV": -6.0, "upper_mark_eV": -0.4}, "Co 3d": {"electrons_per_atom": 7.8, "centre_eV": -2.66, "lower_mark_eV": -4.3, "upper_mark_eV": -1.0}, "Ga 4s": {"electrons_per_atom": 1.1, "centre_eV": -6.81, "lower_mark_eV": -10.0, "upper_mark_eV": -2.1}, "Ga 4p": {"electrons_per_atom": 2.4, "centre_eV": -3.68, "lower_mark_eV": -8.1, "upper_mark_eV": -0.7}}, "states_at_the_fermi_level_per_eV_per_atom": 0.4, "mean_states_per_eV_per_atom_in_ranges_from_the_fermi_level": {"−1.5 to 0 eV": 0.61, "−0.3 to 0 eV": 0.43, "0 to 0.3 eV": 0.61, "0 to 1.5 eV": 0.84}, "shares_at_the_fermi_level_percent": {"Co 3d": 38, "Sc 3d": 27, "Ga 4p": 25, "Ga 4s": 4, "the rest": 6}, "states_at_the_fermi_level_per_eV_per_atom_of_its_element": {"Sc 3d": 0.49, "Co 3d": 0.46, "Ga 4s": 0.032, "Ga 4p": 0.22}}, "ground_state": {"method": "r²SCAN", "program": "our DFT code", "energy_above_hull_meV_per_atom": 78, "magnetic_order": "antiferromagnetic"}, "notes_on_the_results": {"notes": ["Within 1.5 eV of the Fermi level the density of states, per eV and atom and averaged over about 0.1 eV, is highest (1.08) at +0.45 eV. It stays above half of that from +0.12 to +1.43 eV. Within 1.5 eV of the Fermi level it is lowest (0.35) at −0.10 eV."]}, "run_times": {"this_property": ["Our DFT code, r²SCAN single point with density of states (18 atoms, 192 k-points, 1,350-point k-mesh for the density of states, spin-polarised): 2.2 min on 16 vCPUs (AMD EPYC)."]}}